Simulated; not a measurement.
{"formula": "Rh5AgGa4", "space_group": "P4/mmm", "property": "relaxed structure and formation energy", "method": {"name": "r²SCAN", "program": "dft", "known_error": "On alloys and other crystals with few anions or none in our tests, it missed measured formation enthalpies by 0.05 eV per atom and volumes by 1.5% on average. Its competing phases and elements may have used any of our builds. Put on one zero, their energies agreed within 0.13 meV per atom in nine of ten, but about one magnetic run in fifty ended in another state."}, "notes": ["A learned potential took the relaxation's first steps, and DFT finished it. No distortion of lower symmetry was looked for, except any that an order of spins or orbitals brings, so the crystal may be unstable against one.", "The hull is built from a list of measured and predicted phases of these elements, in the same method. Most of those were relaxed by a learned potential and then loosely by DFT, which in a few left the potential's cell as it was.", "In our tests the cohesive energies of 22 transition metals missed by 0.4 eV per atom on average, and a compound carries its elements' errors in proportion.", "The states at the Fermi level are averaged over about 0.1 eV.", "A label such as Rh1 counts that element's sites, in the structure's order.", "The formation energy is relative to fcc Rh, fcc Ag and α-Ga.", "Our list of phases has no other structure of this formula, so none was compared."], "structure": {"cell": {"a": 2.996, "c": 15.552}, "sites": [["Rh", "1a", 0, 0, 0], ["Rh", "2g", 0, 0, 0.1906], ["Rh", "2g", 0, 0, 0.3792], ["Ag", "1d", 0.5, 0.5, 0.5], ["Ga", "2h", 0.5, 0.5, 0.0978], ["Ga", "2h", 0.5, 0.5, 0.2943]], "relaxed_in": "r²SCAN", "before_relaxation": {"source": "a calculated one from the Alexandria database", "space_group": "P4/mmm", "cell": {"a": 3.031, "c": 15.691}, "sites": [["Rh", "1a", 0, 0, 0], ["Rh", "2g", 0, 0, 0.1912], ["Rh", "2g", 0, 0, 0.3803], ["Ag", "1d", 0.5, 0.5, 0.5], ["Ga", "2h", 0.5, 0.5, 0.0979], ["Ga", "2h", 0.5, 0.5, 0.2948]]}}, "values": {"formation_energy_eV_per_atom": -0.58, "energy_above_hull_meV_per_atom": 2, "cohesive_energy_eV_per_atom": 4.72, "band_gap_eV": 0.0, "states_at_fermi_level_per_eV_per_atom": 0.27, "unenhanced_sommerfeld_coefficient_mJ_per_K2_per_mol_of_atoms": 0.65, "density_g_per_cm3": 10.72, "volume_Å3_per_atom": 13.96, "magnetic_order": "none", "dimensions_of_bonding": 3, "is_polar": false, "nearest_neighbours_Å": {"Rh–Ga": 2.5, "Rh–Ag": 2.83}, "neighbours": {"Rh1": "8 Ga at 2.61 Å and 6 Rh (2 at 2.96 and 4 at 3.00 Å)", "Rh2": "8 Ga (4 at 2.56 and 4 at 2.66 Å) and 6 Rh (1 at 2.93, 1 at 2.96 and 4 at 3.00 Å)", "Rh3": "4 Ga at 2.50 Å, 4 Ag at 2.83 Å and 5 Rh (1 at 2.93 and 4 at 3.00 Å)", "Ag": "8 Rh at 2.83 Å, 4 Ag at 3.00 Å and 2 Ga at 3.20 Å", "Ga1": "8 Rh (4 at 2.56 and 4 at 2.61 Å) and 6 Ga (4 at 3.00, 1 at 3.04 and 1 at 3.06 Å)", "Ga2": "8 Rh (4 at 2.50 and 4 at 2.66 Å), 5 Ga (4 at 3.00 and 1 at 3.06 Å) and 1 Ag at 3.20 Å"}, "lowest_mixture_of_other_formulas": [{"formula": "RhGa", "space_group": "Pm-3m", "share_of_atoms": 0.6, "formation_energy_eV_per_atom": -0.727, "structure_is_from": "the Materials Project"}, {"formula": "Rh2Ga", "space_group": "Pnma", "share_of_atoms": 0.3, "formation_energy_eV_per_atom": -0.487, "structure_is_from": "Alexandria"}, {"formula": "Ag", "share_of_atoms": 0.1}], "energy_above_that_mixture_meV_per_atom": 2}, "notes_on_the_results": {"notes": ["No lower state came from starting with parallel or opposed spins.", "Its electrons could fill whole bands, but these overlap the next by at least 1.96 eV."]}, "run_times": {"relaxation_and_ground_state": ["The learned potential PET-MAD, first guess at the structure, which DFT may not use (10 atoms): 16 s on 4 vCPUs (AMD EPYC).", "r²SCAN single point, 7 runs (10 atoms): from 9 s (288 k-points, light settings) to 25 s (288 k-points, spin-polarised, light settings) on 4 vCPUs (AMD EPYC), summing to 2.0 min.", "r²SCAN single point, 4 runs (20 atoms, 144 k-points, spin-polarised, light settings): 13 to 25 s each on 16 vCPUs (AMD EPYC), summing to 67 s.", "r²SCAN relaxation (10 atoms, 324 k-points, 4 steps): 8 s on 16 vCPUs (AMD EPYC).", "r²SCAN single point with band energies (10 atoms, 324 k-points, bands at 169 k-points): 10 s on 16 vCPUs (AMD EPYC).", "Together these used 32 vCPU-minutes."]}}